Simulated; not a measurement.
{"formula": "Sc5Bi4", "space_group": "I4/m", "property": "relaxed structure and formation energy", "method": {"name": "r²SCAN+rVV10", "program": "dft", "known_error": "On compounds with a large volume per atom in our tests, it missed measured formation enthalpies by 0.06 eV per atom and volumes by 1.7% on average. Its competing phases and elements may have used any of our builds. Put on one zero, their energies agreed within 0.13 meV per atom in nine of ten, but about one magnetic run in fifty ended in another state."}, "notes": ["A learned potential took the relaxation's first steps, and DFT finished it. No distortion of lower symmetry was looked for, except any that an order of spins or orbitals brings, so the crystal may be unstable against one.", "The values with spin–orbit coupling rest on a further run, with no atom moved and the spins started along c. All the others leave it out. In our tests on four compounds of Pb, formation energies lay 0.12 eV per atom below measured enthalpies on average without the coupling, and 0.03 below with it.", "The hull is built from a list of measured and predicted phases of these elements, in the same method. Most of those were relaxed by a learned potential and then loosely by DFT, which in a few left the potential's cell as it was.", "In our tests the cohesive energies of 22 transition metals missed by 0.4 eV per atom on average, and a compound carries its elements' errors in proportion.", "Without spin–orbit coupling, which lowers free atoms of Tl, Pb, Bi and Po, the cohesive energy is too high.", "The states at the Fermi level are averaged over about 0.1 eV.", "A label such as Sc1 counts that element's sites, in the structure's order.", "The formation energy is relative to hcp Sc (ferromagnetic in r²SCAN+rVV10, unlike the real metal; the moments lower that metal by about 40 meV per Sc atom) and rhombohedral Bi.", "Our list of phases has no other structure of this formula, so none was compared."], "caution": "Some of these results are doubtful; see the notes after them.", "values": {"formation_energy_eV_per_atom": -0.694, "energy_above_hull_meV_per_atom": 112, "cohesive_energy_eV_per_atom": 4.17, "band_gap_eV": 0.0, "states_at_fermi_level_per_eV_per_atom": 0.48, "unenhanced_sommerfeld_coefficient_mJ_per_K2_per_mol_of_atoms": 1.14, "density_g_per_cm3": 6.64, "volume_Å3_per_atom": 29.48, "magnetic_order": "ferromagnetic", "kind_of_order_is_decided_in_this_method": false, "net_moment_μB_per_formula_unit": 0.52, "formation_energy_with_spin_orbit_eV_per_atom": -0.669, "band_gap_with_spin_orbit_eV": 0.0, "states_at_fermi_level_with_spin_orbit_per_eV_per_atom": 0.49, "dimensions_of_bonding": 3, "is_polar": false, "nearest_neighbours_Å": {"Sc–Bi": 2.94}, "neighbours": {"Sc1": "4 Bi at 3.04 Å and 8 Sc at 3.32 Å [cuboctahedron]", "Sc2": "5 Bi (1 at 2.94, 2 at 3.01 and 2 at 3.05 Å) and 4 Sc (2 at 3.32 and 2 at 3.64 Å)", "Bi": "6 Sc at 2.94 to 3.05 Å"}, "lowest_mixture_of_other_formulas": [{"formula": "ScBi", "space_group": "P6_3/mmc", "share_of_atoms": 0.556, "formation_energy_eV_per_atom": -0.864, "structure_is_from": "our own calculations"}, {"formula": "Sc5Bi3", "space_group": "Pnma", "share_of_atoms": 0.444, "formation_energy_eV_per_atom": -0.734, "structure_is_from": "the Materials Project"}], "energy_above_that_mixture_meV_per_atom": 112}, "structure": {"cell": {"a": 11.248, "c": 4.193}, "sites": [["Sc", "2a", 0, 0, 0], ["Sc", "8h", 0.2994, 0.3902, 0], ["Bi", "8h", 0.0726, 0.2601, 0]], "relaxed_in": "r²SCAN+rVV10", "before_relaxation": {"source": "a calculated one from the Alexandria database", "space_group": "I4/m", "cell": {"a": 11.324, "c": 4.227}, "sites": [["Sc", "2a", 0, 0, 0], ["Sc", "8h", 0.3018, 0.3886, 0], ["Bi", "8h", 0.0708, 0.2623, 0]]}}, "notes_on_the_results": {"notes": ["The magnetic order is undecided, since the lowest states are too close to rank with confidence. DFT often gives a metal weak moments that the real one lacks, so this one's may not be real."]}, "run_times": {"relaxation_and_ground_state": ["The learned potential PET-MAD, first guess at the structure, which DFT may not use (9 atoms): 11 s on 4 vCPUs (Intel Xeon).", "r²SCAN+rVV10 single point, 2 runs (9 atoms): 9 s (160 k-points, light settings) and 14 s (48 k-points, spin-polarised) on 4 vCPUs (Intel Xeon).", "r²SCAN+rVV10 single point, 7 runs: from 6 s (9 atoms, 160 k-points, spin-polarised, light settings) to 54 s (18 atoms, 80 k-points, spin-polarised, light settings) on 16 vCPUs, summing to 2.2 min.", "r²SCAN+rVV10 relaxation (9 atoms, 160 k-points, spin-polarised, 6 steps): 14 s on 16 vCPUs (AMD EPYC).", "r²SCAN+rVV10 single point with band energies, 3 runs (9 atoms, 375 k-points, spin-polarised): from 12 s (bands at 15 k-points) to 33 s (bands at 166 k-points) on 16 vCPUs, summing to 63 s.", "r²SCAN+rVV10 single point with density of states (9 atoms, 81 k-points, 648-point k-mesh for the density of states, spin-polarised): 14 s on 16 vCPUs (AMD EPYC).", "r²SCAN+rVV10+SOC single point with density of states (9 atoms, 81 k-points, 648-point k-mesh for the density of states): 40 s on 16 vCPUs (Intel Xeon).", "Together these used 73 vCPU-minutes."]}}